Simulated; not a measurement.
{"formula": "Ag3GaAl2", "space_group": "Pmmn", "property": "relaxed structure and formation energy", "method": {"name": "r²SCAN", "program": "dft", "known_error": "On alloys and other crystals with few anions or none in our tests, it missed measured formation enthalpies by 0.05 eV per atom and volumes by 1.5% on average. Its competing phases and elements may have used any of our builds. Put on one zero, their energies agreed within 0.13 meV per atom in nine of ten, but about one magnetic run in fifty ended in another state."}, "notes": ["A learned potential took the relaxation's first steps, and DFT finished it. No distortion of lower symmetry was looked for, except any that an order of spins or orbitals brings, so the crystal may be unstable against one.", "The hull is built from a list of measured and predicted phases of these elements, in the same method. Most of those were relaxed by a learned potential and then loosely by DFT, which in a few left the potential's cell as it was.", "In our tests the cohesive energies of 22 transition metals missed by 0.4 eV per atom on average, and a compound carries its elements' errors in proportion.", "The states at the Fermi level are averaged over about 0.1 eV.", "A label such as Ag1 counts that element's sites, in the structure's order.", "The formation energy is relative to fcc Ag, α-Ga and fcc Al.", "Our list of phases has no other structure of this formula, so none was compared."], "structure": {"origin_choice": 2, "cell": {"a": 4.74, "b": 8.713, "c": 4.796}, "sites": [["Ag", "2a", 0.25, 0.25, 0.0918], ["Ag", "4e", 0.25, 0.5796, 0.1076], ["Ga", "2b", 0.25, 0.75, 0.5985], ["Al", "4e", 0.25, 0.0852, 0.5925]], "relaxed_in": "r²SCAN", "before_relaxation": {"source": "a calculated one from the Alexandria database", "space_group": "Pmmn", "origin_choice": 2, "cell": {"a": 4.783, "b": 8.942, "c": 4.8}, "sites": [["Ag", "2a", 0.25, 0.25, 0.0922], ["Ag", "4e", 0.25, 0.5789, 0.1085], ["Ga", "2b", 0.25, 0.75, 0.5983], ["Al", "4e", 0.25, 0.0862, 0.5929]]}}, "values": {"formation_energy_eV_per_atom": -0.017, "energy_above_hull_meV_per_atom": 25, "cohesive_energy_eV_per_atom": 3.12, "band_gap_eV": 0.0, "states_at_fermi_level_per_eV_per_atom": 0.25, "unenhanced_sommerfeld_coefficient_mJ_per_K2_per_mol_of_atoms": 0.59, "density_g_per_cm3": 7.5, "volume_Å3_per_atom": 16.51, "magnetic_order": "none", "dimensions_of_bonding": 3, "is_polar": false, "nearest_neighbours_Å": {"Ag–Al": 2.73, "Ag–Ga": 2.78}, "neighbours": {"Ag1": "4 Al (2 at 2.79 and 2 at 2.80 Å), 2 Ga at 2.80 Å and 6 Ag (2 at 2.87 and 4 at 2.96 Å) [anticuboctahedron]", "Ag2": "4 Al (1 at 2.73, 2 at 2.77 and 1 at 2.86 Å), 2 Ga at 2.78 and 2.86 Å and 6 Ag at 2.87 to 2.97 Å [anticuboctahedron]", "Ga": "6 Ag (2 at 2.78, 2 at 2.80 and 2 at 2.86 Å) and 6 Al at 2.92 Å [anticuboctahedron]", "Al": "6 Ag at 2.73 to 2.86 Å, 3 Al (1 at 2.87 and 2 at 2.93 Å) and 3 Ga at 2.92 Å [anticuboctahedron]"}, "lowest_mixture_of_other_formulas": [{"formula": "AgAl", "space_group": "Pmmn", "share_of_atoms": 0.5, "formation_energy_eV_per_atom": -0.043, "structure_is_from": "Alexandria"}, {"formula": "Ag3Al", "space_group": "R3", "share_of_atoms": 0.333, "formation_energy_eV_per_atom": -0.064, "structure_is_from": "the Materials Project"}, {"formula": "Ga", "share_of_atoms": 0.167}], "energy_above_that_mixture_meV_per_atom": 25}, "notes_on_the_results": {"notes": ["The relaxed crystal is itself among the listed phases, one from Alexandria.", "No lower state came from starting with parallel spins.", "Its electrons could fill whole bands, but these overlap the next by at least 1.47 eV."]}, "run_times": {"relaxation_and_ground_state": ["The learned potential PET-MAD, first guess at the structure, which DFT may not use (12 atoms): 13 s on 4 vCPUs (AMD EPYC).", "r²SCAN single point, 5 runs (12 atoms): from 9 s (180 k-points, light settings) to 29 s (448 k-points) on 4 vCPUs (AMD EPYC), summing to 94 s.", "r²SCAN relaxation, 2 runs (12 atoms, 6 steps): 13 s (192 k-points) and 22 s (448 k-points) on 16 vCPUs (AMD EPYC).", "r²SCAN single point with band energies (12 atoms, 216 k-points, bands at 203 k-points): 15 s on 16 vCPUs (AMD EPYC).", "Together these used 20 vCPU-minutes."]}}